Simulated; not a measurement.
{"series": "The resistance of the (305)[010] symmetric tilt boundary in C11b conductors", "what_changes": "the conductor, and with it any crystal structure and the boundary's lowest form, such as which element lies on its plane", "about": "These values are gathered from the members' own records, and the series may have further members that aren't given here. A pair of members is compared in the methods that have both. The methods disagree on it if two put it in opposite orders, each by more than any stated margin, and it's otherwise too close to tell if one is within that margin. Signs are counted likewise. A percentage is null where the mean size is within the margin. Agreement between methods doesn't show that they're right.", "quantities": [{"quantity": "the specific resistance at 300 K, in fΩ m²", "methods_and_checks": [{"for": ["MoSi2 (C11b)"], "about": "Landauer transmission from plane-wave DFT, in r²SCAN, PBEsol and LAK (the meta-GGA of Lebeda, Aschebrock and Kümmel), across one flat, ordered boundary that r²SCAN relaxed from potentials' proposals. The resistance leaves out the perfect crystals' ballistic one. We found no usable measurement of the resistance of a boundary or fault in such a compound. On elemental metals' clean boundaries this method missed its lab check, as in earlier studies, since real polycrystals resisted up to several times as much."}, {"for": ["WSi2 (C11b)"], "about": "Landauer transmission from plane-wave DFT, in r²SCAN, PBEsol, LAK (the meta-GGA of Lebeda, Aschebrock and Kümmel) and PBEsol+SOC (with spin–orbit coupling), across one flat, ordered boundary that r²SCAN relaxed from potentials' proposals. The resistance leaves out the perfect crystals' ballistic one. We found no usable measurement of the resistance of a boundary or fault in such a compound. On elemental metals' clean boundaries this method missed its lab check, as in earlier studies, since real polycrystals resisted up to several times as much."}], "members": [{"member": "MoSi2 (C11b)", "note": "Few or none of the search's random starts led straight to this form, so a lower one may well exist. In r²SCAN, PBEsol and LAK: a crystal has few channels. In the transmission's longer slab r²SCAN leaves a force of 0.16 eV/Å on a relaxed atom.", "r²SCAN": 12.3, "PBEsol": 11.3, "LAK": 14.0}, {"member": "WSi2 (C11b)", "note": "Few or none of the search's random starts led straight to this form, so a lower one may well exist. In r²SCAN, PBEsol, LAK and PBEsol+SOC: a crystal has few channels. In the transmission's longer slab r²SCAN leaves a force of 0.18 eV/Å on a relaxed atom.", "r²SCAN": 12.2, "PBEsol": 11.1, "LAK": 13.1, "PBEsol+SOC": 10.5}], "agreement": {"margin": 0.02, "all methods": {"on_each_member's_sign": {"agree": 2, "disagree": 0}, "on_each_pair's_order": {"agree": 1, "disagree": 0}}, "PBEsol against r²SCAN": {"on_each_member's_sign": {"agree": 2, "disagree": 0}, "on_each_pair's_order": {"agree": 1, "disagree": 0}, "mean_difference": -1.05, "mean_absolute_difference_as_percent_of_the_mean_size": 8.6, "mean_absolute_difference_in_changes_between_members_as_percent_of_their_mean_size": 100.0}, "LAK against r²SCAN": {"on_each_member's_sign": {"agree": 2, "disagree": 0}, "on_each_pair's_order": {"agree": 1, "disagree": 0}, "mean_difference": 1.3, "mean_absolute_difference_as_percent_of_the_mean_size": 10.6, "mean_absolute_difference_in_changes_between_members_as_percent_of_their_mean_size": 800.0}}}]}